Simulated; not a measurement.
{"formula": "Lu(OH)3", "space_group": "R-3", "property": "refractive index and optical absorption", "method": {"name": "r²SCAN by independent particles, moved to HSE06's gap, without excitons, local fields, phonons or spin–orbit coupling", "program": "dft", "known_error": "In our tests on 54 crystals with direct gaps over 1.2 eV, it missed the refractive index measured below the gap by 3% on average, while Abbe numbers were about a quarter too high, and absorption near the edge was often only half the measured."}, "notes": ["r²SCAN puts lutetium's filled 4f level too high, so it may form the valence top here or mix into it, where a real crystal's doesn't.", "The onsets share the error of HSE06's gap. In our tests on 19 crystals other than halides to which it gave over 6 eV, HSE06 missed the measured gap, mostly an edge of absorption, by 0.65 eV on average, and was usually too narrow.", "The remaining notes are on the crystal's structure and ground state.", "The gap in r²SCAN is typically 20 to 30% too narrow, by our tests."], "structure": {"cell": {"a": 11.621, "c": 7.023}, "sites": [["Lu", "3a", 0, 0, 0], ["Lu", "9e", 0.5, 0, 0], ["O", "18f", 0.0053, 0.1606, 0.1804], ["O", "18f", 0.0534, 0.2757, 0.6054], ["H", "18f", 0.0217, 0.597, 0.6468], ["H", "18f", 0.0751, 0.8806, 0.7397]], "relaxed_in": "r²SCAN", "starting_structure": "a calculated one from the Materials Project"}, "values": {"refractive_index_at_long_wavelengths": 1.65, "electronic_permittivity": 2.73, "refractive_index_at_589_nm": 1.67, "birefringence_at_long_wavelengths": 0.002, "birefringence_at_589_nm": 0.002, "abbe_number": 68, "onset_of_direct_absorption_at_1_per_μm_eV": 6.71, "onset_above_band_gap_eV": 0.12, "onset_of_direct_absorption_at_10_per_μm_eV": 8.39, "direct_absorption_at_589_nm_per_μm": 0, "efficiency_of_an_ideal_solar_cell_0.5_μm_thick_by_direct_absorption_percent": 0.0}, "ground_state": {"method": "r²SCAN", "program": "dft", "energy_above_hull_meV_per_atom": 0, "magnetic_order": "none"}, "notes_on_the_results": {"notes": ["Every transition is moved up by 1.53 eV, which makes the least direct gap 6.66 eV, as in HSE06. The band gap in HSE06 is 6.60 eV, and without phonons nothing is absorbed between the two.", "The transition across r²SCAN's least direct gap, at Γ, is weak: its Kane energy 2|p|²/m is 0.91 eV, as a mean over polarisations (0.00 across c and 2.7 along c). The first transition at that point whose mean Kane energy is 1 eV or more lies 0.04 eV higher.", "The polarisations' onsets lie close together: their spread, from where one reaches 1 per μm to where all do, is 0.02 eV.", "Up to 14 eV, the mean ε₂, smoothed by 0.1 eV, has a peak of 4.0 at 9.7 eV."]}, "run_times": {"this_property": ["HSE06 single point with band energies (28 atoms, 3×3×3 k-mesh, bands at 3 k-points): 40 s on 16 vCPUs (Intel Xeon).", "r²SCAN single point with independent-particle optics (28 atoms, 4×4×4 k-mesh, 180 bands, k·p interpolation between the k-points): 76 s on 4 vCPUs (Intel Xeon).", "r²SCAN single point with independent-particle optics (28 atoms, 4×4×4 k-mesh, 1 k-point for the optics, 66 empty bands): 36 s on 4 vCPUs (Intel Xeon).", "Together these used 18 vCPU-minutes."]}}